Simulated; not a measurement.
{"formula": "Bi3AlTe6", "space_group": "Cmc2_1", "property": "refractive index and optical absorption", "method": {"name": "r²SCAN with spin–orbit coupling, by independent particles, with the shift that would give HSE06's gap without the coupling, and without excitons, local fields or phonons", "program": "dft", "known_error": "In our tests it missed 15 measured gaps of compounds of Tl, Pb or Bi by 0.4 eV on average, mostly too low, and eight refractive indices were 4% too high."}, "notes": ["Each transition is smeared by 0.1 eV, which limits how well an onset is placed.", "The remaining notes are on the crystal's structure and ground state.", "The ground state's band edges weren't searched for again with spin–orbit coupling, so its gap with that may be too wide. The ground state's two gaps alone don't show whether spin–orbit coupling has inverted the bands.", "Without spin–orbit coupling, the gap in r²SCAN+rVV10 of a compound of Pb, Bi or Po can be far wider than the real one, as it is in PbTe and Bi₂Te₃.", "With spin–orbit coupling a gap in r²SCAN+rVV10 is usually too narrow, unless the bands are inverted, so it needn't be nearer the real one than the gap without."], "caution": "Some of these results are doubtful; see the notes after them.", "structure": {"cell": {"a": 12.323, "b": 15.291, "c": 7.271}, "sites": [["Bi", "4a", 0, 0.088, 0], ["Bi", "8b", 0.1811, 0.3942, 0.1248], ["Al", "4a", 0, 0.3026, 0.674], ["Te", "4a", 0, 0.2766, 0.3225], ["Te", "4a", 0, 0.4574, 0.8322], ["Te", "8b", 0.1676, 0.0386, 0.3112], ["Te", "8b", 0.1655, 0.2299, 0.8469]], "relaxed_in": "r²SCAN+rVV10", "starting_structure": "a guess, made by putting other elements into a known structure and scaling its cell"}, "values": {"refractive_index_at_long_wavelengths": 5.23, "electronic_permittivity": 27.4, "refractive_index_at_589_nm": 3.43, "refractive_index_at_589_nm_by_polarisation": {"along a": 3.32, "along b": 3.49, "along c": 3.48}, "birefringence_at_long_wavelengths": 0.905, "birefringence_at_589_nm": 0.17, "abbe_number": null, "onset_of_direct_absorption_at_1_per_μm_eV": 0.59, "onset_above_band_gap_eV": 0.16, "onset_of_direct_absorption_at_10_per_μm_eV": 0.8, "direct_absorption_at_589_nm_per_μm": 62, "efficiency_of_an_ideal_solar_cell_0.5_μm_thick_by_direct_absorption_percent": 10.3}, "ground_state": {"method": "r²SCAN+rVV10", "program": "dft", "energy_above_hull_meV_per_atom": 106, "magnetic_order": "none"}, "notes_on_the_results": {"notes": ["Every transition is moved up by 0.18 eV, which without the coupling would make the least direct gap 0.97 eV, as in HSE06. The coupling narrows r²SCAN's least direct gap by 0.38 eV, to 0.41 eV, which the shift makes 0.59 eV. It narrows r²SCAN's band gap by 0.36 eV, and the same change turns the 0.79 eV in HSE06 into 0.43 eV.", "Some polarisation reaches 1 per μm at 0.59 eV, and at 0.67 eV all of them do, a spread of 0.09 eV. By axis, it is first reached at 0.59 eV along a, 0.67 eV along b and 0.67 eV along c.", "Up to 8 eV, the mean ε₂, smoothed by 0.1 eV, has a peak of 27 at 1.4 eV.", "Light of 589 nm lies above the direct gap, so the index there is the real part of a complex one, which we haven't tested and which can change fast with the wavelength. The mean index doesn't rise from 656 nm to 486, where it is 3.94 and 3.22, so it has no Abbe number.", "Sunlight (AM1.5G) offers 66.8 mA/cm² above the band gap of 0.43 eV, of which a film 500 nm thick on a mirror, with no reflection at its front, absorbs 62.7 by direct transitions. With only the radiative loss of a perfect absorber with that gap, a film's efficiency would be 10.3%.", "Without the coupling, by the same functional and shift, absorption would reach 1 per μm at 0.97 eV, which is 0.18 eV above its band gap of 0.79 eV; the spread between polarisations would be 0.25 eV; at 589 nm the absorption would be 66 per μm and the index 5.16; a film's efficiency would be 22.9%.", "The coupling could be strong enough here to have inverted the bands, which this crystal's symmetry wouldn't show. If it has, this isn't an ordinary insulator's spectrum.", "The remaining notes are on the crystal's structure and ground state.", "The crystal's relaxation moved far from the starting structure."]}, "run_times": {"this_property": ["r²SCAN single point, 2 runs (20 atoms): 18 s (16 k-points) and 37 s (54 k-points) on 4 vCPUs (AMD EPYC).", "r²SCAN single point with band energies, 3 runs (20 atoms, 48 k-points): from 26 s (bands at 18 k-points) to 52 s (bands at 58 k-points) on 16 vCPUs (AMD EPYC), summing to 1.9 min.", "HSE06 single point with band energies (20 atoms, 16 k-points, bands at 5 k-points): 59 s on 32 vCPUs (AMD EPYC).", "r²SCAN+SOC single point with band energies (20 atoms, 24 k-points, with a search for the band edges over many further k-points): 49 s on 16 vCPUs (AMD EPYC).", "r²SCAN+SOC ground state and band symmetries (20 atoms, 4×4×4 k-mesh): 7.8 min on 16 vCPUs (AMD EPYC).", "r²SCAN+SOC single point with independent-particle optics (20 atoms, 54 k-points, 432-point k-mesh for the optics, 522 bands): 16 min on 16 vCPUs (AMD EPYC).", "r²SCAN single point with independent-particle optics (20 atoms, 54 k-points, 432-point k-mesh for the optics, 261 bands): 3.6 min on 16 vCPUs (AMD EPYC).", "r²SCAN single point with independent-particle optics (20 atoms, 54 k-points, 261 bands, k·p interpolation between the k-points): 5.1 min on 4 vCPUs (AMD EPYC).", "Together these used 8.9 vCPU-hours."]}}